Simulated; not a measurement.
{"formula": "ZnGa2O4", "space_group": "Imma", "property": "electronic permittivity and Born charges", "method": {"name": "HSE06 perturbation theory, with the ions held, on the structure from r²SCAN", "program": "dft", "known_error": "In our tests of HSE06 on 19 crystals without moments, the electronic permittivity was typically 2% from the measured one, and at worst 35% too low."}, "notes": ["The indices and the reflectance, at normal incidence, hold well below the gap and above the vibrations, and the polarisability is by Clausius and Mossotti's relation. A single permittivity is a mean over directions, and the single index and the reflectance follow from the mean electronic permittivity. The principal indices are listed lowest first, and the birefringence is their spread.", "Tensors have x along a and y in the plane of a and b, and a Born tensor is that of the atom at its site's listed position, with a row for each direction of the field. An element's sites are numbered in the structure's order.", "The structure's stability wasn't tested in HSE06.", "The remaining notes are on the crystal's structure and ground state.", "The gap of an oxide of Zn, Cd, In or tetravalent Sn in r²SCAN is often half the real one."], "structure": {"cell": {"a": 5.811, "b": 5.934, "c": 8.328}, "sites": [["Zn", "4c", 0.25, 0.25, 0.25], ["Ga", "4a", 0, 0, 0], ["Ga", "4e", 0, 0.25, 0.6347], ["O", "8h", 0, 0.005, 0.2354], ["O", "8i", 0.2352, 0.25, 0.9979]], "relaxed_in": "r²SCAN", "starting_structure": "a guess, made by putting other elements into another crystal's structure, and relaxing or resizing it with learned potentials"}, "values": {"electronic_permittivity": 3.77, "refractive_index": 1.94, "principal_refractive_indices": [1.935, 1.943, 1.949], "birefringence": 0.013, "reflectance_below_the_gap": 0.103, "electronic_polarisability_Å3_per_formula_unit": 8.23, "electronic_permittivity_tensor": [[3.75, 0, 0], [0, 3.8, 0], [0, 0, 3.78]], "born_charges_e": [{"site": "Zn", "mean": 2.31, "tensor": [[2.28, 0, 0.14], [0, 2.38, 0], [0.15, 0, 2.28]]}, {"site": "Ga1", "mean": 3.25, "tensor": [[3.07, 0, 0], [0, 3.41, -0.08], [0, -0.08, 3.28]]}, {"site": "Ga2", "mean": 3.04, "tensor": [[3.16, 0, 0], [0, 2.9, 0], [0, 0, 3.05]]}, {"site": "O1", "mean": -2.12, "tensor": [[-1.79, 0, 0], [0, -2.33, 0.36], [0, 0.34, -2.24]]}, {"site": "O2", "mean": -2.19, "tensor": [[-2.47, 0, 0.38], [0, -2.01, 0], [0.38, 0, -2.07]]}]}, "measured": ["Measured on Zn(GaO2)2 (Fd-3m): electronic permittivity 3.78 (single crystal, infrared ellipsometry).", "Measured on ZnGa2O4 (spinel, Fd-3m): refractive index 2.074 (single crystal, at 300 nm, ellipsometry).", "Measured on Zn(GaO2)2 (Fd-3m): refractive index 1.91 (spectroscopic ellipsometry).", "Measured on ZnGa2O4 (spinel, Fd-3m): refractive index 1.936 (single crystal, at 800 nm, ellipsometry)."], "ground_state": {"method": "r²SCAN", "program": "dft", "energy_above_hull_meV_per_atom": 57, "magnetic_order": "none"}, "notes_on_the_results": {"notes": ["The remaining notes are on the crystal's structure and ground state.", "The crystal lies 57 meV per atom above another structure of this formula, one from the Materials Project in space group Fd-3m."]}, "run_times": {"this_property": ["HSE06 single point (14 atoms, 3×3×3 k-mesh): 9 s on 16 vCPUs (AMD EPYC).", "HSE06 DFPT permittivity and Born charges with their ground state (14 atoms, 3×3×3 k-mesh, 6×6×6 k-mesh for the field's response in a reduced basis, 2×2×2 k-mesh for the exact exchange in that response): 8.7 min on 16 vCPUs (AMD EPYC).", "Together these used 2.4 vCPU-hours."]}}